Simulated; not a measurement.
{"formula": "Cs2Cr(SO4)2·6H2O", "space_group": "P2_1/c", "property": "surface energy and band edges", "of": {"face": "(0 1 1)", "termination": "CsSO, with O at 0.31 Å beneath it as cut"}, "method": {"name": "r²SCAN+U (U = 1 eV on Cr) on a slab", "program": "dft"}, "notes": ["The cut breaks 10.0 Cs–O (3.12 to 3.19 Å) and 2.0 S–O (1.49 Å) bonds per nm², besides 4.0 H···O (1.76 to 1.77 Å) hydrogen bonds, for the two new faces together.", "In the slab, the orbitals that have a U started from the crystal's own filling. The free atoms were slightly shaken. The outer ions' other fillings weren't searched, and one may lie lower.", "The slab is bare and stoichiometric. A learned potential (PET-OMat) chose its cut and starting positions, from which r²SCAN+U relaxed it.", "The remaining notes are on the crystal's structure and ground state.", "In our tests on oxides, the gap in r²SCAN with a U missed measured ones by 0.5 eV on average, and was about as often too wide as too narrow.", "r²SCAN+U can choose the wrong magnetic order, or give one to a crystal that really has none."], "caution": "Some of these results are doubtful; see the notes after them.", "values": {"surface_energy_J_per_m2": null, "ionisation_energy_eV": null, "electron_affinity_eV": null}, "structure": {"cell": {"a": 6.326, "b": 12.876, "c": 9.513, "beta": 105.87}, "sites": [["Cs", "4e", 0.3529, 0.1455, 0.6179], ["Cr", "2a", 0, 0, 0], ["H", "4e", 0.0256, 0.6912, 0.6815], ["H", "4e", 0.0843, 0.6044, 0.7999], ["H", "4e", 0.0869, 0.1264, 0.2271], ["H", "4e", 0.31, 0.6422, 0.5321], ["H", "4e", 0.3196, 0.0966, 0.2006], ["H", "4e", 0.3338, 0.5685, 0.4058], ["S", "4e", 0.265, 0.6432, 0.1194], ["O", "4e", 0.0014, 0.1182, 0.8006], ["O", "4e", 0.0576, 0.6742, 0.1532], ["O", "4e", 0.1624, 0.1092, 0.1526], ["O", "4e", 0.2171, 0.5787, 0.9864], ["O", "4e", 0.2912, 0.5697, 0.498], ["O", "4e", 0.3896, 0.7372, 0.1007], ["O", "4e", 0.4023, 0.5814, 0.2442]], "relaxed_in": "r²SCAN+U (U = 1 eV on Cr)", "starting_structure": "a measured one from the Crystallography Open Database", "slab": {"atoms": 124, "thickness_A": 14.9, "surface_cell": {"a": 6.33, "b": 16.01, "gamma": 99.3}}}, "ground_state": {"method": "r²SCAN+U", "program": "dft", "energy_above_hull_meV_per_atom": 31, "magnetic_order": "ferromagnetic", "kind_of_order_is_decided_in_this_method": false}, "notes_on_the_results": {"notes": ["The slab, or the cell that it's set against, may not have kept the crystal's state of spins and orbitals. More than 3.5 Å below the face, neighbouring atoms move 0.8 Å against each other as the slab relaxes, so it may no longer be a piece of this crystal. So its figures are unreliable, and none is given as a value.", "The remaining notes are on the crystal's structure and ground state.", "The magnetic order is undecided, since the lowest states are too close to rank with confidence."], "on_the_method": {"known_error": "None applies, since it gives no value."}}, "run_times": {"this_property": ["The learned potential PET-OMat, first guess at the structure, which DFT may not use (62 atoms): 10 s on 4 vCPUs (Intel Xeon).", "The learned potential PET-OMat, screening and relaxations of candidate slabs, 5 runs: from 12 s (at most 96 atoms) to 37 min (at most 200 atoms, 14 faces) on 16 vCPUs, summing to 52 min.", "r²SCAN+U relaxation in a fixed cell, 8 runs (spin-polarised): from 2.1 min (62 atoms, 24 k-points, 6 steps) to 18 min (186 atoms, 4 k-points, cell with vacuum, 17 steps) on 16 vCPUs (Intel Xeon), summing to 54 min.", "r²SCAN+U relaxation in a fixed cell, 2 runs (310 atoms, 4 k-points, spin-polarised, cell with vacuum): 15 min (7 steps) and 39 min (18 steps) on 32 vCPUs (Intel Xeon).", "r²SCAN+U single point, 13 runs (spin-polarised): from 32 s (62 atoms, 4 k-points, cell with vacuum) to 14 min (310 atoms, 4 k-points, cell with vacuum) on 16 vCPUs (Intel Xeon), summing to 55 min.", "r²SCAN+U single point with band energies, 4 runs (spin-polarised): from 26 s (62 atoms, 12 k-points, bands at 1 k-point) to 38 min (310 atoms, 4 k-points, bands at 14 k-points, cell with vacuum) on 16 vCPUs (Intel Xeon), summing to 75 min.", "HSE06 single point with band energies (62 atoms, 12 k-points, bands at 1 k-point, spin-polarised): 95 s on 32 vCPUs (Intel Xeon).", "HSE06 single point, 2 runs (186 atoms, 1 k-point, spin-polarised, cell with vacuum): 23 to 45 min each on 32 vCPUs.", "HSE06 single point (62 atoms, 4 k-points, spin-polarised, cell with vacuum): 44 min on 16 vCPUs (Intel Xeon).", "Together these used 141 vCPU-hours.", "These runs were for 4 cuts of its faces together."]}}